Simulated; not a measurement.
{"formula": "Sc3ZrZn4", "space_group": "P4/mmm", "property": "orbital make-up of the electronic states", "method": {"name": "r²SCAN, with Löwdin's projections of the states", "program": "our DFT code", "known_error": "In our tests on 61 crystals, our DFT code and VASP agreed within 0.05 eV on a centre and 1 point on a share nine times in ten, but another choice of orbitals often changes a share by 10 to 60% of itself, and typically moves a centre by 0.1 eV, or by 0.3 for an early metal's d and 0.7 for a metal's p."}, "notes": ["Our DFT code projects the states on free atoms' orbitals, made orthogonal by Löwdin's method, and our own script averages over energy, so counts and shares are approximate.", "A shell's centre is the mean energy of the middle 80% of its filled states, over all its element's atoms, and its marks are the means around their 10% and 90% points. Its count includes its share of the bonds, so a formally empty shell has one too.", "In our tests against measurement (in arXiv:1505.05245 and arXiv:2007.11150), r²SCAN put the d states of Zn and Cd 1.6 to 3.2 eV too high.", "Energies are from the Fermi level, and states are counted down to −17 eV. A shell may have gaps between its marks, so its centre is a mean and needn't be a level. Weight in a distant band can pull a mark far out, and the centre too.", "Densities of states are of both spins, and are converged to about 5%, except beside narrow peaks and in dips. Those at the Fermi level are averaged over about 0.1 eV, so beside a steep edge they take in its tail.", "The rest of the states lies in shells that aren't named, such as most elements' outer s, or in no orbital, as between the atoms. Most metals' empty p shells aren't projected on, so their neighbours' counts and shares take in part of that weight.", "The d shell of Sc is wide enough to take in part of the neighbours' states, so its weight in the filled states and at the Fermi level can be too high."], "caution": "The crystal's structure or ground state is in some doubt; see the notes after the results.", "values": {"filled_shells": {"Sc 3d": {"electrons_per_atom": 2.1, "centre_eV": -1.57, "lower_mark_eV": -4.7, "upper_mark_eV": -0.2}, "Zr 4d": {"electrons_per_atom": 3.6, "centre_eV": -1.58, "lower_mark_eV": -4.7, "upper_mark_eV": -0.3}, "Zn 3d": {"electrons_per_atom": 9.9, "centre_eV": -7.22, "lower_mark_eV": -7.4, "upper_mark_eV": -7.0}}, "states_at_the_fermi_level_per_eV_per_atom": 0.71, "mean_states_per_eV_per_atom_in_ranges_from_the_fermi_level": {"−1.5 to 0 eV": 0.71, "−0.3 to 0 eV": 0.73, "0 to 0.3 eV": 0.75, "0 to 1.5 eV": 0.75}, "shares_at_the_fermi_level_percent": {"Sc 3d": 60, "Zr 4d": 20, "Zn 3d": 1, "the rest": 19}, "states_at_the_fermi_level_per_eV_per_atom_of_its_element": {"Sc 3d": 1.14, "Zr 4d": 1.13, "Zn 3d": 0.018}}, "structure": {"cell": {"a": 3.32, "c": 13.382}, "sites": [["Sc", "1a", 0, 0, 0], ["Sc", "2g", 0, 0, 0.2504], ["Zr", "1b", 0, 0, 0.5], ["Zn", "2h", 0.5, 0.5, 0.1271], ["Zn", "2h", 0.5, 0.5, 0.3727]], "relaxed_in": "r²SCAN", "starting_structure": "a calculated one from the Alexandria database"}, "ground_state": {"method": "r²SCAN", "program": "our DFT code", "energy_above_hull_meV_per_atom": 5, "magnetic_order": "ferromagnetic", "kind_of_order_is_decided_in_this_method": false}, "notes_on_the_results": {"notes": ["Within 1.5 eV of the Fermi level the density of states, per eV and atom and averaged over about 0.1 eV, is highest (1.15) at +1.35 eV. Within 1.5 eV of the Fermi level it is lowest (0.32) at +0.65 eV.", "The remaining notes are on the crystal's structure and ground state.", "The magnetic order is undecided, since the lowest states are too close to rank with confidence. DFT often gives a metal weak moments that the real one lacks, so this one's may not be real."]}, "run_times": {"this_property": ["Our DFT code, r²SCAN single point with density of states (8 atoms, 363 k-points, 2,000-point k-mesh for the density of states, spin-polarised): 29 s on 16 vCPUs (AMD EPYC)."]}}